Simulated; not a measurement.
{"formula": "Y3SbO7", "space_group": "Cmcm", "property": "core-level binding energy in X-ray photoemission", "of": {"line": "Y 3d5/2"}, "method": {"name": "HSE06 without the valence electrons' spin–orbit coupling, with a core electron taken out of one atom in a supercell of 88 atoms, and the valence electrons relaxed (ΔSCF)", "program": "dft", "known_error": "In our tests without moments, this calculation in HSE06 put 15 measured lines of elements past Ti too low by 0.4 to 2.8 eV, so only differences between one element's crystals should be set against measurements."}, "notes": ["The hole leaves the supercell charged. The DFT code adds 0.50 eV for its periodic images, with the electrons' permittivity of 3.9 that it gives in r²SCAN.", "Counted from the valence band's top, an energy tells as much of that top as of the atom's charge, and a spectrum that is counted from the Fermi level would lie higher.", "The sites of Y are numbered as the structure lists them, and a value without a site is the mean over its atoms.", "The energies are the calculation's own, with no measured line to set their scale. In the supercell, the DFT code's search for a lower state of the electrons was off. Satellites, vibrations and surfaces are left out.", "The remaining notes are on the crystal's structure and ground state.", "The gap in r²SCAN is typically 20 to 30% too narrow, by our tests."], "caution": "The crystal's structure or ground state is in some doubt; see the notes after the results.", "values": {"binding_energy_from_the_valence_band_top_eV": 153.54, "binding_energy_from_the_valence_band_top_by_site_eV": {"Y1": 154.11, "Y2": 153.26}, "counted_from": "the valence band's top"}, "structure": {"cell": {"a": 7.422, "b": 10.495, "c": 7.462}, "sites": [["Y", "4a", 0, 0, 0], ["Y", "8g", 0.2343, 0.2656, 0.25], ["Sb", "4b", 0, 0.5, 0], ["O", "4c", 0, 0.1376, 0.25], ["O", "4c", 0, 0.4322, 0.25], ["O", "4c", 0, 0.8703, 0.25], ["O", "16h", 0.1959, 0.3755, 0.5299]], "relaxed_in": "r²SCAN", "starting_structure": "a calculated one from the Materials Project"}, "ground_state": {"method": "r²SCAN", "program": "dft", "energy_above_hull_meV_per_atom": 0, "magnetic_order": "none"}, "notes_on_the_results": {"notes": ["The same calculation in plain r²SCAN gives a mean of 155.58 eV. Part of that difference is the core's own, and alike in all of the element's crystals.", "The remaining notes are on the crystal's structure and ground state.", "Learned potentials relaxed some other structures of this formula and put them higher, and DFT didn't calculate them, so one may still be lower."]}, "run_times": {"this_property": ["HSE06 single point (22 atoms, 36 k-points): 24 s on 16 vCPUs (AMD EPYC).", "r²SCAN DFPT permittivity and Born charges with their ground state (22 atoms, 36 k-points, further k-points of its own for the field's response): 16 s on 16 vCPUs (Intel Xeon).", "pydefect, image-charge correction: 2 s on 4 vCPUs (AMD EPYC).", "HSE06 ΔSCF core-level binding energy from a ground state and a spin-polarised core-hole run, 2 runs (88 atoms, 9 k-points): 39 to 44 min each on 32 vCPUs (AMD EPYC).", "r²SCAN single point (22 atoms, 36 k-points): 11 s on 4 vCPUs (AMD EPYC).", "r²SCAN ΔSCF core-level binding energy from a ground state and a spin-polarised core-hole run, 2 runs (88 atoms, 9 k-points): 87 s to 2.3 min each on 16 vCPUs (AMD EPYC).", "Together these used 46 vCPU-hours."]}}